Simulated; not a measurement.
{"formula": "La3LuSe6", "space_group": "Pnnm", "property": "relaxed structure and ground state", "method": {"name": "B3LYP", "program": "dft", "in_general": "The crystal is relaxed with density functional theory in a plane-wave PAW code, using B3LYP, a hybrid functional that was fitted to molecules, with a fifth of exact exchange, with spin. DFT starts from a learned potential's guess (PET-MAD or PET-OMat) where that lies near the starting structure, and from the starting structure too where the guess goes far. A few collinear magnetic orders are tried wherever a moment survives, and the relaxation keeps the starting symmetry unless such an order lowers it. All this is at 0 K, for perfectly ordered crystals, without zero-point energy, spin–orbit coupling, a Hubbard U or long-range dispersion forces. Here r²SCAN relaxes each crystal first and searches its magnetic orders. B3LYP then relaxes it again on a coarser k-mesh, and its energy is corrected to the usual mesh by the change that r²SCAN shows between the two. In HSE06, where we tested it, that leaves an error of about 2 meV per atom in an insulator, and up to 20 in a metal. Where both functionals give a crystal no moments and a gap of over 0.15 eV, and r²SCAN shows that the coarser mesh displaces its structure, that is corrected in the same way."}, "values": {"volume_Å3_per_atom": 28.69, "density_g_per_cm3": 6.17, "formation_energy_eV_per_atom": -2.279, "band_gap_eV": 1.76, "least_direct_gap_eV": 1.76, "magnetic_order": "none"}, "structure": {"cell": {"a": 15.006, "b": 18.04, "c": 4.24}, "sites": [["La", "4g", 0.2485, 0.1034, 0], ["La", "4g", 0.3151, 0.8511, 0], ["La", "4g", 0.4558, 0.2793, 0], ["Lu", "2a", 0, 0, 0], ["Lu", "2c", 0, 0.5, 0], ["Se", "4g", 0.1081, 0.2485, 0], ["Se", "4g", 0.1192, 0.8859, 0], ["Se", "4g", 0.1854, 0.7097, 0], ["Se", "4g", 0.1869, 0.4784, 0], ["Se", "4g", 0.4084, 0.5776, 0], ["Se", "4g", 0.4808, 0.1039, 0]], "relaxed_in": "B3LYP", "starting_structure": "a measured one from the Crystallography Open Database", "before_relaxation": {"space_group": "Pnnm", "cell": {"a": 14.62, "b": 17.574, "c": 4.154}, "sites": [["La", "4g", 0.2483, 0.0998, 0], ["La", "4g", 0.3191, 0.8488, 0], ["La", "4g", 0.4509, 0.2814, 0], ["Lu", "2a", 0, 0, 0], ["Lu", "2c", 0, 0.5, 0], ["Se", "4g", 0.105, 0.2457, 0], ["Se", "4g", 0.1255, 0.8902, 0], ["Se", "4g", 0.1866, 0.7102, 0], ["Se", "4g", 0.1875, 0.4764, 0], ["Se", "4g", 0.4091, 0.5785, 0], ["Se", "4g", 0.4767, 0.1051, 0]]}}, "measured": ["Measured at 193 K: a = 14.620 Å, b = 17.574 Å and c = 4.154 Å (Jin et al., Inorganic Chemistry, 2007; COD 4338937). The relaxed volume is 7.5% larger. In the measured cell, the relaxed fractional coordinates put every atom within 0.12 Å of its measured place."], "notes_on_the_results": {"notes": ["Relaxed La₃LuSe₆: space group Pnnm, 40 atoms in the primitive cell, 28.69 Å³ per atom, 6.17 g/cm³", "Neighbours: La1 has 8 Se at 3.03 to 3.49 Å. La2 has 7 Se at 3.01 to 3.21 Å. La3 has 8 Se at 3.07 to 3.29 Å. Lu1 and Lu2 have 6 Se at 2.73 to 2.89 Å [LuSe₆ octahedron, angles 84 to 96°]. Se1 and Se3 have 5 La at 3.03 to 3.36 Å. Se2 has 1 Lu at 2.73 Å and 3 La (1 at 3.01 and 2 at 3.07 Å). Se4 has 1 Lu at 2.83 Å and 4 La (2 at 3.13 and 2 at 3.24 Å). Se5 and Se6 have 2 Lu at 2.84 to 2.89 Å and 3 La at 3.17 to 3.49 Å.", "Formation energy: −2.279 eV per atom, from double hcp La (space group P6_3/mmc), hcp Lu (space group P6_3/mmc, ferromagnetic in the lowest state that our search found in B3LYP, unlike the real metal) and trigonal Se (space group P3_121).", "Magnetism: no moments.", "r²SCAN had relaxed the crystal to 27.43 Å³ per atom.", "Band gap (B3LYP): 1.76 eV, direct, at Γ. On this structure r²SCAN's gap is 0.92 eV, and direct."]}, "run_times": {"this_calculation": ["The learned potential PET-MAD, first guess at the structure, which DFT may not use (40 atoms): 10 s on 4 vCPUs (AMD EPYC).", "r²SCAN single point, 4 runs (40 atoms): from 20 s (8 k-points, spin-polarised) to 32 s (48 k-points) on 16 vCPUs (AMD EPYC), summing to 1.8 min.", "r²SCAN single point (40 atoms, 10 k-points): 41 s on 4 vCPUs (AMD EPYC).", "r²SCAN relaxation (40 atoms, 16 k-points, 6 steps): 37 s on 16 vCPUs (AMD EPYC).", "B3LYP relaxation (40 atoms, 10 k-points, 6 steps): 5.0 min on 32 vCPUs (AMD EPYC).", "r²SCAN single point with band energies, 2 runs (40 atoms, 24 k-points): 22 s (bands at 4 k-points) and 70 s (bands at 51 k-points) on 16 vCPUs (AMD EPYC).", "B3LYP single point (40 atoms, 4 k-points): 23 s on 32 vCPUs (AMD EPYC).", "Together these used 4.0 vCPU-hours."]}}